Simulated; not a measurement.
{"formula": "Zn4Se3S", "space_group": "R3m", "property": "relaxed structure and formation energy", "method": {"name": "r²SCAN", "program": "dft", "known_error": "On compounds other than oxides and halides in our tests, it missed measured formation enthalpies by 0.06 eV per atom and volumes by 1.6% on average. Its competing phases and elements may have used one too. Put on one zero, their energies agreed within 0.13 meV per atom in nine of ten, but about one magnetic run in fifty ended in another state."}, "notes": ["A learned potential took the relaxation's first steps, and DFT finished it. No distortion of lower symmetry was looked for, except any that an order of spins or orbitals brings, so the crystal may be unstable against one.", "The hull is built from a list of measured and predicted phases of these elements, in the same method. Most of those were relaxed by a learned potential and then loosely by DFT, which in a few left the potential's cell as it was.", "A label such as Zn1 counts that element's sites, in the structure's order.", "The formation energy is relative to hcp Zn, trigonal Se and orthorhombic S₈.", "Our list of phases has no other structure of this formula, so none was compared.", "The gap in r²SCAN is typically 20 to 30% too narrow, by our tests."], "values": {"formation_energy_eV_per_atom": -0.874, "energy_above_hull_meV_per_atom": 9, "cohesive_energy_eV_per_atom": 2.93, "band_gap_eV": 1.91, "gap_is_direct": true, "least_direct_gap_eV": 1.91, "density_g_per_cm3": 5.02, "volume_Å3_per_atom": 21.92, "magnetic_order": "none", "dimensions_of_bonding": 3, "is_polar": true, "nearest_neighbours_Å": {"Zn–S": 2.33, "Zn–Se": 2.44}, "neighbours": {"Zn1": "1 S at 2.33 Å and 3 Se at 2.44 Å [ZnSSe₃ tetrahedron]", "Zn2 and Zn3": "4 Se at 2.44 to 2.45 Å [ZnSe₄ tetrahedron]", "Zn4": "3 S at 2.39 Å and 1 Se at 2.46 Å [ZnS₃Se tetrahedron]", "Se1, Se2 and Se3": "4 Zn at 2.44 to 2.46 Å", "S": "4 Zn (1 at 2.33 and 3 at 2.39 Å)"}, "shortest_distances_of_other_pairs_Å": {"Zn–Zn": 3.8}, "lowest_mixture_of_other_formulas": [{"formula": "ZnSe", "space_group": "F-43m", "share_of_atoms": 0.75, "formation_energy_eV_per_atom": -0.851, "structure_is_from": "the Materials Project"}, {"formula": "ZnS", "space_group": "F-43m", "share_of_atoms": 0.25, "formation_energy_eV_per_atom": -0.982, "structure_is_from": "the Materials Project"}], "energy_above_that_mixture_meV_per_atom": 9}, "structure": {"cell": {"a": 3.957, "c": 38.791}, "sites": [["Zn", "3a", 0, 0, 0], ["Zn", "3a", 0, 0, 0.2482], ["Zn", "3a", 0, 0, 0.4966], ["Zn", "3a", 0, 0, 0.7448], ["Se", "3a", 0, 0, 0.3114], ["Se", "3a", 0, 0, 0.5598], ["Se", "3a", 0, 0, 0.8081], ["S", "3a", 0, 0, 0.0602]], "relaxed_in": "r²SCAN", "before_relaxation": {"source": "a calculated one from the Alexandria database", "space_group": "R3m", "cell": {"a": 4.005, "c": 39.271}, "sites": [["Zn", "3a", 0, 0, 0], ["Zn", "3a", 0, 0, 0.2482], ["Zn", "3a", 0, 0, 0.4965], ["Zn", "3a", 0, 0, 0.7447], ["Se", "3a", 0, 0, 0.3113], ["Se", "3a", 0, 0, 0.5596], ["Se", "3a", 0, 0, 0.808], ["S", "3a", 0, 0, 0.0601]]}}, "notes_on_the_results": {"notes": ["Through its 3 Se and 1 S, Zn1 shares corners with 12 Zn (Zn–S/Se–Zn 107 to 110°). Through their 4 Se, Zn2 and Zn3 each share corners with 12 Zn (Zn–Se–Zn 109 to 110°). Through its 1 Se and 3 S, Zn4 shares corners with 12 Zn (Zn–S/Se–Zn 107 to 112°).", "The relaxed crystal is itself among the listed phases, one from Alexandria.", "No moments survive from a start with parallel spins.", "The band gap is direct, at Γ."]}, "run_times": {"relaxation_and_ground_state": ["The learned potential PET-MAD, first guess at the structure, which DFT may not use (8 atoms): 9 s on 4 vCPUs (Intel Xeon).", "r²SCAN single point, 2 runs (8 atoms): 10 s (256 k-points) and 11 s (64 k-points, spin-polarised) on 4 vCPUs (Intel Xeon 6975P-C).", "r²SCAN relaxation (8 atoms, 64 k-points, 4 steps): 7 s on 4 vCPUs (AMD EPYC).", "r²SCAN single point with band energies (8 atoms, 64 k-points, bands at 48 k-points): 4 s on 16 vCPUs (AMD EPYC).", "r²SCAN single point with band energies (8 atoms, 64 k-points, bands at 3 k-points): 4 s on 4 vCPUs (AMD EPYC 9R45).", "Together these used 3.8 vCPU-minutes."]}}